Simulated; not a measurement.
{"material": "amorphous Nb₁O₁.₈₂N₀.₄₅ on GaN", "family": "amorphous insulators on GaN and silicon carbide", "design": {"channel": "GaN", "host": "Nb", "guest": null, "share": 0.2, "nitrogen": 0.2}, "what": "one periodic stack of amorphous Nb₁O₁.₈₂N₀.₄₅ and GaN(0001), with two interfaces", "formula": "Ga120Nb33H18N137O66", "method": "Quenched from the melt with the learned potential PET-MAD, and partly relaxed in r²SCAN with the channel's inner planes held. The barriers use this stack's line-up, HSE06 edges for the channel, and dielectric-dependent PBE0 edges for the vibrating glass. The channel is two mirrored halves, whose backs are capped with hydrogen and face each other across a gap.", "check_against_measurements": {"summary": "Barriers for holes were compared with 18 photoemission values from three groups, mostly of simple oxides on GaN. A change of insulator within one group's values was 0.63 eV off, against 1.03 eV for predicting no change, but among the metal oxides alone it was hardly better than predicting no change. Barriers for electrons failed the same check (1.6 eV off, no better than no change), and oxynitrides, the interface's own dipole and the other properties are unchecked.", "properties": {"barrier for holes": {"bar": "missed, with an error in a change of 0.63 eV, where 0.5 was allowed and predicting no change gives 1.03", "least_change_taken_as_resolved": "0.65 eV"}}, "failed": {"barrier for electrons": "an error in a change of 1.63 eV, against a bar of 0.50 and 1.60 for predicting no change"}}, "known_limit": "Against 12 measured cases on GaN and SiC, ten of this method's conduction edges were within about 0.8 eV, as often high as low. MgO's was about 3 eV too low, and that of an oxide of Al and Ti 1.5 eV too high. So a change in the barrier for electrons between insulators was no better than predicting none.", "caveats": ["By our own rule, a cell is partly crystallised if its cations' strongest Bragg peak is over half a perfect crystal's. Glassy ones have 0.15 to 0.4 of it, and some lie between.", "The hybrid's gaps of these glasses can miss those of real films by about 2 eV either way. Silica's is 9.9 eV against a measured 8.9 (Afanas'ev and Stesmans, 2000), and MgO's barriers on GaN are 2.3 eV for holes and 0.1 for electrons, against a measured 1.2 and 2.8 (Supardan and colleagues, 2019)."], "quench_ps": 13.8, "partly_crystallised": false, "strongest_bragg_peak_of_the_cations": 0.236, "barriers_ev": {"electrons": -0.087, "holes": 0.674}, "r2scan_gap_at_one_k_point_ev": 1.572, "largest_force_left_ev_angstrom": 0.111, "structure_from_learned_potential": {"lattice_angstrom": [[9.567, 5.524, 0.0], [-9.567, 5.524, 0.0], [0.0, 0.0, 50.609]], "sites_fractional": [["Ga", 0.0005, 0.5036, 0.5538], ["Ga", 0.1606, 0.8355, 0.5548], ["Ga", 0.9971, 0.001, 0.5564], ["Ga", 0.1689, 0.337, 0.5543], ["Ga", 0.3311, 0.6691, 0.5539], ["Ga", 0.3329, 0.1705, 0.5544], ["Ga", 0.5029, 0.4998, 0.5525], ["Ga", 0.6612, 0.8272, 0.5549], ["Ga", 0.5056, 0.0042, 0.5533], ["Ga", 0.6664, 0.3339, 0.5535], ["Ga", 0.831, 0.666, 0.5544], ["Ga", 0.8368, 0.1724, 0.5551], ["N", 0.1664, 0.6712, 0.5415], ["N", 0.3341, 0.0016, 0.5432], ["N", 0.163, 0.1662, 0.542], ["N", 0.3349, 0.504, 0.5418], ["N", 0.499, 0.8335, 0.5414], ["N", 0.4998, 0.3316, 0.5405], ["N", 0.6672, 0.6675, 0.5407], ["N", 0.8285, 0.9987, 0.5433], ["N", 0.6707, 0.1688, 0.5412], ["N", 0.8345, 0.5026, 0.5408], ["N", 0.9958, 0.8364, 0.5414], ["N", 0.0035, 0.3388, 0.5416], ["Ga", 0.1664, 0.6673, 0.5031], ["Ga", 0.3332, 0.0001, 0.5037], ["Ga", 0.1656, 0.166, 0.5035], ["Ga", 0.3332, 0.5005, 0.5031], ["Ga", 0.5002, 0.8331, 0.5031], ["Ga", 0.5002, 0.3328, 0.5026], ["Ga", 0.6674, 0.6672, 0.5028], ["Ga", 0.8329, 0.9996, 0.5041], ["Ga", 0.6679, 0.1673, 0.5029], ["Ga", 0.8338, 0.5008, 0.5029], ["Ga", 0.9991, 0.8339, 0.5033], ["Ga", 0.0005, 0.3342, 0.5032], ["N", 0.0, 0.5, 0.4904], ["N", 0.1667, 0.8333, 0.4904], ["N", 0.0, 0.0, 0.4904], ["N", 0.1667, 0.3333, 0.4904], ["N", 0.3333, 0.6667, 0.4904], ["N", 0.3333, 0.1667, 0.4904], ["N", 0.5, 0.5, 0.4904], ["N", 0.6667, 0.8333, 0.4904], ["N", 0.5, 0.0, 0.4904], ["N", 0.6667, 0.3333, 0.4904], ["N", 0.8333, 0.6667, 0.4904], ["N", 0.8333, 0.1667, 0.4904], ["Ga", 0.0, 0.5, 0.4518], ["Ga", 0.1667, 0.8333, 0.4518], ["Ga", 0.0, 0.0, 0.4518], ["Ga", 0.1667, 0.3333, 0.4518], ["Ga", 0.3333, 0.6667, 0.4518], ["Ga", 0.3333, 0.1667, 0.4518], ["Ga", 0.5, 0.5, 0.4518], ["Ga", 0.6667, 0.8333, 0.4518], ["Ga", 0.5, 0.0, 0.4518], ["Ga", 0.6667, 0.3333, 0.4518], ["Ga", 0.8333, 0.6667, 0.4518], ["Ga", 0.8333, 0.1667, 0.4518], ["N", 0.1667, 0.6667, 0.4391], ["N", 0.3333, 1.0, 0.4391], ["N", 0.1667, 0.1667, 0.4391], ["N", 0.3333, 0.5, 0.4391], ["N", 0.5, 0.8333, 0.4391], ["N", 0.5, 0.3333, 0.4391], ["N", 0.6667, 0.6667, 0.4391], ["N", 0.8333, 1.0, 0.4391], ["N", 0.6667, 0.1667, 0.4391], ["N", 0.8333, 0.5, 0.4391], ["N", 0.0, 0.8333, 0.4391], ["N", 1.0, 0.3333, 0.4391], ["Ga", 0.1667, 0.6667, 0.4004], ["Ga", 0.3333, 1.0, 0.4004], ["Ga", 0.1667, 0.1667, 0.4004], ["Ga", 0.3333, 0.5, 0.4004], ["Ga", 0.5, 0.8333, 0.4004], ["Ga", 0.5, 0.3333, 0.4004], ["Ga", 0.6667, 0.6667, 0.4004], ["Ga", 0.8333, 1.0, 0.4004], ["Ga", 0.6667, 0.1667, 0.4004], ["Ga", 0.8333, 0.5, 0.4004], ["Ga", 0.0, 0.8333, 0.4004], ["Ga", 1.0, 0.3333, 0.4004], ["N", 0.0, 0.5, 0.3878], ["N", 0.1667, 0.8333, 0.3878], ["N", 0.0, 0.0, 0.3878], ["N", 0.1667, 0.3333, 0.3878], ["N", 0.3333, 0.6667, 0.3878], ["N", 0.3333, 0.1667, 0.3878], ["N", 0.5, 0.5, 0.3878], ["N", 0.6667, 0.8333, 0.3878], ["N", 0.5, 0.0, 0.3878], ["N", 0.6667, 0.3333, 0.3878], ["N", 0.8333, 0.6667, 0.3878], ["N", 0.8333, 0.1667, 0.3878], ["Ga", 0.0, 0.5, 0.3491], ["Ga", 0.1667, 0.8333, 0.3491], ["Ga", 0.0, 0.0, 0.3491], ["Ga", 0.1667, 0.3333, 0.3491], ["Ga", 0.3333, 0.6667, 0.3491], ["Ga", 0.3333, 0.1667, 0.3491], ["Ga", 0.5, 0.5, 0.3491], ["Ga", 0.6667, 0.8333, 0.3491], ["Ga", 0.5, 0.0, 0.3491], ["Ga", 0.6667, 0.3333, 0.3491], ["Ga", 0.8333, 0.6667, 0.3491], ["Ga", 0.8333, 0.1667, 0.3491], ["N", 0.1667, 0.6667, 0.3365], ["N", 0.3333, 1.0, 0.3365], ["N", 0.1667, 0.1667, 0.3365], ["N", 0.3333, 0.5, 0.3365], ["N", 0.5, 0.8333, 0.3365], ["N", 0.5, 0.3333, 0.3365], ["N", 0.6667, 0.6667, 0.3365], ["N", 0.8333, 1.0, 0.3365], ["N", 0.6667, 0.1667, 0.3365], ["N", 0.8333, 0.5, 0.3365], ["N", 0.0, 0.8333, 0.3365], ["N", 1.0, 0.3333, 0.3365], ["H", 0.3333, 1.0, 0.3163], ["H", 0.1667, 0.1667, 0.3163], ["H", 0.3333, 0.5, 0.3163], ["H", 0.5, 0.8333, 0.3163], ["H", 0.6667, 0.6667, 0.3163], ["H", 0.6667, 0.1667, 0.3163], ["H", 0.8333, 0.5, 0.3163], ["H", 0.0, 0.8333, 0.3163], ["H", 1.0, 0.3333, 0.3163], ["Ga", 0.9959, 0.5041, 0.9999], ["Ga", 0.166, 0.8387, 0.0014], ["Ga", 0.0, 0.0021, 0.0013], ["Ga", 0.163, 0.3383, 0.0003], ["Ga", 0.3373, 0.6697, 0.0006], ["Ga", 0.3368, 0.1671, 0.0015], ["Ga", 0.4966, 0.498, 0.0008], ["Ga", 0.6657, 0.8357, 0.0009], ["Ga", 0.4978, 0.9982, 0.9996], ["Ga", 0.6651, 0.3369, 0.9998], ["Ga", 0.8314, 0.6686, 0.0002], ["Ga", 0.8315, 0.169, 0.0002], ["N", 0.1673, 0.6688, 0.0114], ["N", 0.3345, 0.0017, 0.0143], ["N", 0.1686, 0.1718, 0.0114], ["N", 0.3309, 0.4997, 0.0132], ["N", 0.5009, 0.8348, 0.0133], ["N", 0.4999, 0.3349, 0.0136], ["N", 0.6626, 0.666, 0.0125], ["N", 0.8326, 0.0042, 0.0131], ["N", 0.6644, 0.1686, 0.0116], ["N", 0.831, 0.5025, 0.0131], ["N", 0.9972, 0.8342, 0.0137], ["N", 0.9972, 0.3369, 0.0128], ["Ga", 0.1668, 0.6668, 0.0509], ["Ga", 0.334, 0.0003, 0.0519], ["Ga", 0.1673, 0.1677, 0.0511], ["Ga", 0.3332, 0.4998, 0.0515], ["Ga", 0.5003, 0.8338, 0.0515], ["Ga", 0.5005, 0.3337, 0.0517], ["Ga", 0.6662, 0.6664, 0.0512], ["Ga", 0.8331, 0.0007, 0.0515], ["Ga", 0.6661, 0.1669, 0.0508], ["Ga", 0.8329, 0.5002, 0.0514], ["Ga", 0.9995, 0.8331, 0.0517], ["Ga", 0.9996, 0.3338, 0.0513], ["N", 0.0, 0.5, 0.064], ["N", 0.1667, 0.8333, 0.064], ["N", 0.0, 0.0, 0.064], ["N", 0.1667, 0.3333, 0.064], ["N", 0.3333, 0.6667, 0.064], ["N", 0.3333, 0.1667, 0.064], ["N", 0.5, 0.5, 0.064], ["N", 0.6667, 0.8333, 0.064], ["N", 0.5, 0.0, 0.064], ["N", 0.6667, 0.3333, 0.064], ["N", 0.8333, 0.6667, 0.064], ["N", 0.8333, 0.1667, 0.064], ["Ga", 0.0, 0.5, 0.1026], ["Ga", 0.1667, 0.8333, 0.1026], ["Ga", 0.0, 0.0, 0.1026], ["Ga", 0.1667, 0.3333, 0.1026], ["Ga", 0.3333, 0.6667, 0.1026], ["Ga", 0.3333, 0.1667, 0.1026], ["Ga", 0.5, 0.5, 0.1026], ["Ga", 0.6667, 0.8333, 0.1026], ["Ga", 0.5, 0.0, 0.1026], ["Ga", 0.6667, 0.3333, 0.1026], ["Ga", 0.8333, 0.6667, 0.1026], ["Ga", 0.8333, 0.1667, 0.1026], ["N", 0.1667, 0.6667, 0.1153], ["N", 0.3333, 1.0, 0.1153], ["N", 0.1667, 0.1667, 0.1153], ["N", 0.3333, 0.5, 0.1153], ["N", 0.5, 0.8333, 0.1153], ["N", 0.5, 0.3333, 0.1153], ["N", 0.6667, 0.6667, 0.1153], ["N", 0.8333, 1.0, 0.1153], ["N", 0.6667, 0.1667, 0.1153], ["N", 0.8333, 0.5, 0.1153], ["N", 0.0, 0.8333, 0.1153], ["N", 1.0, 0.3333, 0.1153], ["Ga", 0.1667, 0.6667, 0.154], ["Ga", 0.3333, 1.0, 0.154], ["Ga", 0.1667, 0.1667, 0.154], ["Ga", 0.3333, 0.5, 0.154], ["Ga", 0.5, 0.8333, 0.154], ["Ga", 0.5, 0.3333, 0.154], ["Ga", 0.6667, 0.6667, 0.154], ["Ga", 0.8333, 1.0, 0.154], ["Ga", 0.6667, 0.1667, 0.154], ["Ga", 0.8333, 0.5, 0.154], ["Ga", 0.0, 0.8333, 0.154], ["Ga", 1.0, 0.3333, 0.154], ["N", 0.0, 0.5, 0.1666], ["N", 0.1667, 0.8333, 0.1666], ["N", 0.0, 0.0, 0.1666], ["N", 0.1667, 0.3333, 0.1666], ["N", 0.3333, 0.6667, 0.1666], ["N", 0.3333, 0.1667, 0.1666], ["N", 0.5, 0.5, 0.1666], ["N", 0.6667, 0.8333, 0.1666], ["N", 0.5, 0.0, 0.1666], ["N", 0.6667, 0.3333, 0.1666], ["N", 0.8333, 0.6667, 0.1666], ["N", 0.8333, 0.1667, 0.1666], ["Ga", 0.0, 0.5, 0.2053], ["Ga", 0.1667, 0.8333, 0.2053], ["Ga", 0.0, 0.0, 0.2053], ["Ga", 0.1667, 0.3333, 0.2053], ["Ga", 0.3333, 0.6667, 0.2053], ["Ga", 0.3333, 0.1667, 0.2053], ["Ga", 0.5, 0.5, 0.2053], ["Ga", 0.6667, 0.8333, 0.2053], ["Ga", 0.5, 0.0, 0.2053], ["Ga", 0.6667, 0.3333, 0.2053], ["Ga", 0.8333, 0.6667, 0.2053], ["Ga", 0.8333, 0.1667, 0.2053], ["N", 0.1667, 0.6667, 0.2179], ["N", 0.3333, 1.0, 0.2179], ["N", 0.1667, 0.1667, 0.2179], ["N", 0.3333, 0.5, 0.2179], ["N", 0.5, 0.8333, 0.2179], ["N", 0.5, 0.3333, 0.2179], ["N", 0.6667, 0.6667, 0.2179], ["N", 0.8333, 1.0, 0.2179], ["N", 0.6667, 0.1667, 0.2179], ["N", 0.8333, 0.5, 0.2179], ["N", 0.0, 0.8333, 0.2179], ["N", 1.0, 0.3333, 0.2179], ["H", 0.3333, 1.0, 0.2381], ["H", 0.1667, 0.1667, 0.2381], ["H", 0.3333, 0.5, 0.2381], ["H", 0.5, 0.8333, 0.2381], ["H", 0.6667, 0.6667, 0.2381], ["H", 0.6667, 0.1667, 0.2381], ["H", 0.8333, 0.5, 0.2381], ["H", 0.0, 0.8333, 0.2381], ["H", 1.0, 0.3333, 0.2381], ["O", 0.0125, 0.5333, 0.5908], ["N", 0.3323, 0.8685, 0.6298], ["O", 0.5952, 0.1172, 0.6481], ["O", 0.6035, 0.3165, 0.6851], ["O", 0.849, 0.2, 0.9633], ["N", 0.7751, 0.398, 0.7705], ["Nb", 0.6317, 0.64, 0.6162], ["Nb", 0.9671, 0.3382, 0.9411], ["N", 0.9863, 0.9999, 0.5952], ["Nb", 0.3193, 0.0277, 0.6433], ["O", 0.517, 0.1923, 0.7906], ["N", 0.2144, 0.5553, 0.9172], ["Nb", 0.3384, 0.9812, 0.9458], ["O", 0.2241, 0.1264, 0.7218], ["N", 0.0054, 0.9829, 0.9107], ["N", 0.7055, 0.3496, 0.5893], ["O", 0.6824, 0.7811, 0.8046], ["Nb", 0.1483, 0.1971, 0.9024], ["O", 0.6731, 0.4907, 0.6329], ["Nb", 0.3967, 0.0957, 0.8769], ["O", 0.2993, 0.5824, 0.8261], ["O", 0.4595, 0.7517, 0.8869], ["O", 0.608, 0.7707, 0.5909], ["Nb", 0.0963, 0.1139, 0.7457], ["O", 0.8631, 0.3935, 0.9202], ["Nb", 0.9268, 0.8197, 0.8917], ["O", 0.3806, 0.1685, 0.9651], ["O", 0.6379, 0.4454, 0.9197], ["O", 0.8971, 0.2009, 0.5898], ["N", 0.2861, 0.2923, 0.927], ["Nb", 0.627, 0.2278, 0.7579], ["O", 0.4586, 0.4529, 0.9642], ["O", 0.2452, 0.1235, 0.8815], ["O", 0.7431, 0.8907, 0.7493], ["O", 0.0202, 0.9352, 0.7586], ["O", 0.0088, 0.244, 0.9145], ["O", 0.9551, 0.1414, 0.7308], ["N", 0.5918, 0.8532, 0.6401], ["O", 0.1369, 0.616, 0.8668], ["O", 0.6922, 0.9997, 0.6966], ["Nb", 0.5727, 0.6725, 0.8888], ["Nb", 0.8311, 0.4894, 0.609], ["N", 0.5196, 0.558, 0.8561], ["O", 0.9625, 0.4978, 0.9633], ["O", 0.5062, 0.2543, 0.7361], ["Nb", 0.8273, 0.5461, 0.7926], ["O", 0.1779, 0.887, 0.9666], ["Nb", 0.3133, 0.506, 0.9413], ["O", 0.1725, 0.5586, 0.6382], ["O", 0.2489, 0.8245, 0.9194], ["O", 0.82, 0.3794, 0.6413], ["O", 0.5071, 0.4876, 0.5884], ["O", 0.003, 0.6838, 0.6322], ["Nb", 0.1, 0.1932, 0.8086], ["Nb", 0.3272, 0.4412, 0.8446], ["O", 0.5432, 0.2469, 0.8567], ["O", 0.1901, 0.3416, 0.5909], ["Nb", 0.7561, 0.0752, 0.7299], ["Nb", 0.721, 0.684, 0.8301], ["O", 0.4683, 0.5532, 0.9151], ["Nb", 0.2707, 0.7155, 0.8952], ["O", 0.4398, 0.1466, 0.9158], ["O", 0.8201, 0.6811, 0.7699], ["O", 0.801, 0.7779, 0.6341], ["N", 0.907, 0.7529, 0.82], ["O", 0.3343, 0.2008, 0.59], ["O", 0.1873, 0.2407, 0.773], ["Nb", 0.8131, 0.5187, 0.9392], ["O", 0.0691, 0.0494, 0.8325], ["O", 0.3227, 0.6971, 0.5909], ["O", 0.3793, 0.9248, 0.8758], ["O", 0.3433, 0.0595, 0.6797], ["O", 0.9825, 0.9959, 0.9652], ["N", 0.8155, 0.6617, 0.5922], ["O", 0.2193, 0.3479, 0.874], ["O", 0.9702, 0.5197, 0.8114], ["N", 0.3217, 0.3038, 0.8212], ["O", 0.3691, 0.6494, 0.9651], ["Nb", 0.4827, 0.8503, 0.6105], ["O", 0.7325, 0.7746, 0.9128], ["O", 0.4347, 0.231, 0.6355], ["O", 0.6694, 0.495, 0.8152], ["O", 0.1824, 0.243, 0.6342], ["O", 0.6273, 0.0512, 0.7582], ["Nb", 0.6989, 0.0233, 0.6574], ["N", 0.4703, 0.9684, 0.9631], ["Nb", 0.8414, 0.8447, 0.9475], ["Nb", 0.6337, 0.3131, 0.6499], ["O", 0.3844, 0.3629, 0.6929], ["O", 0.928, 0.0546, 0.7903], ["O", 0.4576, 0.5225, 0.6327], ["O", 0.91, 0.6705, 0.9133], ["O", 0.1374, 0.9665, 0.6382], ["Nb", 0.1606, 0.6758, 0.6178], ["O", 0.0847, 0.3298, 0.8244], ["O", 0.1465, 0.3784, 0.9635], ["O", 0.6595, 0.3704, 0.9635], ["O", 0.768, 0.7757, 0.865], ["N", 0.8756, 0.1032, 0.6431], ["Nb", 0.8291, 0.8611, 0.7762], ["N", 0.0728, 0.8402, 0.868], ["O", 0.5538, 0.0043, 0.5891], ["N", 0.8329, 0.6796, 0.9624], ["O", 0.7608, 0.242, 0.7268], ["N", 0.3164, 0.0536, 0.8346], ["Nb", 0.0014, 0.162, 0.6136], ["Nb", 0.4747, 0.3244, 0.94], ["Nb", 0.4497, 0.2246, 0.8229], ["O", 0.6945, 0.8424, 0.9645], ["Nb", 0.9672, 0.8278, 0.613], ["O", 0.1907, 0.7781, 0.82], ["Nb", 0.1402, 0.6018, 0.83], ["Nb", 0.3398, 0.3397, 0.6125], ["O", 0.1185, 0.8275, 0.5901], ["Nb", 0.1056, 0.8939, 0.8342], ["Nb", 0.4099, 0.2301, 0.7024]]}, "structure_after_r2scan": {"lattice_angstrom": [[9.567, 5.524, 0.0], [-9.567, 5.524, 0.0], [0.0, 0.0, 50.609]], "sites_fractional": [["Ga", 0.0013, 0.5019, 0.5535], ["Ga", 0.161, 0.8334, 0.5548], ["Ga", 0.9972, 0.9986, 0.5562], ["Ga", 0.1693, 0.3349, 0.5542], ["Ga", 0.3317, 0.6676, 0.5536], ["Ga", 0.3333, 0.1685, 0.5543], ["Ga", 0.5029, 0.4979, 0.5525], ["Ga", 0.661, 0.8246, 0.5549], ["Ga", 0.5067, 0.0023, 0.5534], ["Ga", 0.6666, 0.3315, 0.5537], ["Ga", 0.8311, 0.6639, 0.5544], ["Ga", 0.8378, 0.1699, 0.5552], ["N", 0.167, 0.6697, 0.5415], ["N", 0.3348, 0.9998, 0.5433], ["N", 0.1635, 0.1645, 0.542], ["N", 0.3354, 0.5024, 0.5418], ["N", 0.4995, 0.8318, 0.5414], ["N", 0.5003, 0.3301, 0.5406], ["N", 0.6671, 0.6653, 0.5408], ["N", 0.8286, 0.9964, 0.5433], ["N", 0.6717, 0.167, 0.5413], ["N", 0.835, 0.5007, 0.5409], ["N", 0.9963, 0.8343, 0.5415], ["N", 0.004, 0.3368, 0.5416], ["Ga", 0.1665, 0.6672, 0.5031], ["Ga", 0.3334, 0.9999, 0.5037], ["Ga", 0.1657, 0.1659, 0.5034], ["Ga", 0.3334, 0.5003, 0.5031], ["Ga", 0.5003, 0.833, 0.503], ["Ga", 0.5003, 0.3327, 0.5027], ["Ga", 0.6674, 0.667, 0.5028], ["Ga", 0.8328, 0.9993, 0.5041], ["Ga", 0.668, 0.1671, 0.503], ["Ga", 0.8337, 0.5006, 0.5029], ["Ga", 0.999, 0.8336, 0.5034], ["Ga", 0.0005, 0.3339, 0.5032], ["N", 0.0, 0.5, 0.4904], ["N", 0.1667, 0.8333, 0.4904], ["N", 0.0, 0.0, 0.4904], ["N", 0.1667, 0.3333, 0.4904], ["N", 0.3333, 0.6667, 0.4904], ["N", 0.3333, 0.1667, 0.4904], ["N", 0.5, 0.5, 0.4904], ["N", 0.6667, 0.8333, 0.4904], ["N", 0.5, 0.0, 0.4904], ["N", 0.6667, 0.3333, 0.4904], ["N", 0.8333, 0.6667, 0.4904], ["N", 0.8333, 0.1667, 0.4904], ["Ga", 0.0, 0.5, 0.4518], ["Ga", 0.1667, 0.8333, 0.4518], ["Ga", 0.0, 0.0, 0.4518], ["Ga", 0.1667, 0.3333, 0.4518], ["Ga", 0.3333, 0.6667, 0.4518], ["Ga", 0.3333, 0.1667, 0.4518], ["Ga", 0.5, 0.5, 0.4518], ["Ga", 0.6667, 0.8333, 0.4518], ["Ga", 0.5, 0.0, 0.4518], ["Ga", 0.6667, 0.3333, 0.4518], ["Ga", 0.8333, 0.6667, 0.4518], ["Ga", 0.8333, 0.1667, 0.4518], ["N", 0.1667, 0.6667, 0.4391], ["N", 0.3333, 1.0, 0.4391], ["N", 0.1667, 0.1667, 0.4391], ["N", 0.3333, 0.5, 0.4391], ["N", 0.5, 0.8333, 0.4391], ["N", 0.5, 0.3333, 0.4391], ["N", 0.6667, 0.6667, 0.4391], ["N", 0.8333, 1.0, 0.4391], ["N", 0.6667, 0.1667, 0.4391], ["N", 0.8333, 0.5, 0.4391], ["N", 0.0, 0.8333, 0.4391], ["N", 1.0, 0.3333, 0.4391], ["Ga", 0.1667, 0.6667, 0.4004], ["Ga", 0.3333, 1.0, 0.4004], ["Ga", 0.1667, 0.1667, 0.4004], ["Ga", 0.3333, 0.5, 0.4004], ["Ga", 0.5, 0.8333, 0.4004], ["Ga", 0.5, 0.3333, 0.4004], ["Ga", 0.6667, 0.6667, 0.4004], ["Ga", 0.8333, 1.0, 0.4004], ["Ga", 0.6667, 0.1667, 0.4004], ["Ga", 0.8333, 0.5, 0.4004], ["Ga", 0.0, 0.8333, 0.4004], ["Ga", 1.0, 0.3333, 0.4004], ["N", 0.0, 0.5, 0.3878], ["N", 0.1667, 0.8333, 0.3878], ["N", 0.0, 0.0, 0.3878], ["N", 0.1667, 0.3333, 0.3878], ["N", 0.3333, 0.6667, 0.3878], ["N", 0.3333, 0.1667, 0.3878], ["N", 0.5, 0.5, 0.3878], ["N", 0.6667, 0.8333, 0.3878], ["N", 0.5, 0.0, 0.3878], ["N", 0.6667, 0.3333, 0.3878], ["N", 0.8333, 0.6667, 0.3878], ["N", 0.8333, 0.1667, 0.3878], ["Ga", 0.0, 0.5, 0.3491], ["Ga", 0.1667, 0.8333, 0.3491], ["Ga", 0.0, 0.0, 0.3491], ["Ga", 0.1667, 0.3333, 0.3491], ["Ga", 0.3333, 0.6667, 0.3491], ["Ga", 0.3333, 0.1667, 0.3491], ["Ga", 0.5, 0.5, 0.3491], ["Ga", 0.6667, 0.8333, 0.3491], ["Ga", 0.5, 0.0, 0.3491], ["Ga", 0.6667, 0.3333, 0.3491], ["Ga", 0.8333, 0.6667, 0.3491], ["Ga", 0.8333, 0.1667, 0.3491], ["N", 0.1667, 0.6667, 0.3365], ["N", 0.3333, 1.0, 0.3365], ["N", 0.1667, 0.1667, 0.3365], ["N", 0.3333, 0.5, 0.3365], ["N", 0.5, 0.8333, 0.3365], ["N", 0.5, 0.3333, 0.3365], ["N", 0.6667, 0.6667, 0.3365], ["N", 0.8333, 1.0, 0.3365], ["N", 0.6667, 0.1667, 0.3365], ["N", 0.8333, 0.5, 0.3365], ["N", 0.0, 0.8333, 0.3365], ["N", 1.0, 0.3333, 0.3365], ["H", 0.3333, 1.0, 0.3163], ["H", 0.1667, 0.1667, 0.3163], ["H", 0.3333, 0.5, 0.3163], ["H", 0.5, 0.8333, 0.3163], ["H", 0.6667, 0.6667, 0.3163], ["H", 0.6667, 0.1667, 0.3163], ["H", 0.8333, 0.5, 0.3163], ["H", 0.0, 0.8333, 0.3163], ["H", 1.0, 0.3333, 0.3163], ["Ga", 0.9979, 0.5019, 0.9999], ["Ga", 0.1671, 0.8372, 0.001], ["Ga", 0.9997, 0.9987, 0.0004], ["Ga", 0.1648, 0.337, 0.9998], ["Ga", 0.3386, 0.6677, 0.0005], ["Ga", 0.3381, 0.1657, 0.001], ["Ga", 0.498, 0.4964, 0.0006], ["Ga", 0.6664, 0.8324, 0.001], ["Ga", 0.4991, 0.9965, 0.9993], ["Ga", 0.6667, 0.3353, 0.9997], ["Ga", 0.8321, 0.6651, 0.0007], ["Ga", 0.8324, 0.1665, 0.0003], ["N", 0.1687, 0.6674, 0.0114], ["N", 0.3357, 0.0005, 0.014], ["N", 0.1686, 0.1693, 0.0109], ["N", 0.3321, 0.4976, 0.0132], ["N", 0.502, 0.8331, 0.0132], ["N", 0.5013, 0.3332, 0.0135], ["N", 0.6634, 0.6636, 0.0129], ["N", 0.8336, 0.0017, 0.0129], ["N", 0.6658, 0.167, 0.0117], ["N", 0.8329, 0.4998, 0.0133], ["N", 0.9986, 0.8328, 0.0136], ["N", 0.9988, 0.3348, 0.0126], ["Ga", 0.167, 0.6668, 0.0508], ["Ga", 0.3341, 0.0001, 0.0517], ["Ga", 0.1671, 0.1672, 0.0508], ["Ga", 0.3333, 0.4996, 0.0515], ["Ga", 0.5004, 0.8337, 0.0515], ["Ga", 0.5006, 0.3335, 0.0516], ["Ga", 0.6661, 0.666, 0.0514], ["Ga", 0.8333, 0.0004, 0.0514], ["Ga", 0.6661, 0.1667, 0.0508], ["Ga", 0.8331, 0.4999, 0.0515], ["Ga", 0.9997, 0.8331, 0.0516], ["Ga", 0.9998, 0.3336, 0.0512], ["N", 0.0, 0.5, 0.064], ["N", 0.1667, 0.8333, 0.064], ["N", 0.0, 0.0, 0.064], ["N", 0.1667, 0.3333, 0.064], ["N", 0.3333, 0.6667, 0.064], ["N", 0.3333, 0.1667, 0.064], ["N", 0.5, 0.5, 0.064], ["N", 0.6667, 0.8333, 0.064], ["N", 0.5, 0.0, 0.064], ["N", 0.6667, 0.3333, 0.064], ["N", 0.8333, 0.6667, 0.064], ["N", 0.8333, 0.1667, 0.064], ["Ga", 0.0, 0.5, 0.1026], ["Ga", 0.1667, 0.8333, 0.1026], ["Ga", 0.0, 0.0, 0.1026], ["Ga", 0.1667, 0.3333, 0.1026], ["Ga", 0.3333, 0.6667, 0.1026], ["Ga", 0.3333, 0.1667, 0.1026], ["Ga", 0.5, 0.5, 0.1026], ["Ga", 0.6667, 0.8333, 0.1026], ["Ga", 0.5, 0.0, 0.1026], ["Ga", 0.6667, 0.3333, 0.1026], ["Ga", 0.8333, 0.6667, 0.1026], ["Ga", 0.8333, 0.1667, 0.1026], ["N", 0.1667, 0.6667, 0.1153], ["N", 0.3333, 1.0, 0.1153], ["N", 0.1667, 0.1667, 0.1153], ["N", 0.3333, 0.5, 0.1153], ["N", 0.5, 0.8333, 0.1153], ["N", 0.5, 0.3333, 0.1153], ["N", 0.6667, 0.6667, 0.1153], ["N", 0.8333, 1.0, 0.1153], ["N", 0.6667, 0.1667, 0.1153], ["N", 0.8333, 0.5, 0.1153], ["N", 0.0, 0.8333, 0.1153], ["N", 1.0, 0.3333, 0.1153], ["Ga", 0.1667, 0.6667, 0.154], ["Ga", 0.3333, 1.0, 0.154], ["Ga", 0.1667, 0.1667, 0.154], ["Ga", 0.3333, 0.5, 0.154], ["Ga", 0.5, 0.8333, 0.154], ["Ga", 0.5, 0.3333, 0.154], ["Ga", 0.6667, 0.6667, 0.154], ["Ga", 0.8333, 1.0, 0.154], ["Ga", 0.6667, 0.1667, 0.154], ["Ga", 0.8333, 0.5, 0.154], ["Ga", 0.0, 0.8333, 0.154], ["Ga", 1.0, 0.3333, 0.154], ["N", 0.0, 0.5, 0.1666], ["N", 0.1667, 0.8333, 0.1666], ["N", 0.0, 0.0, 0.1666], ["N", 0.1667, 0.3333, 0.1666], ["N", 0.3333, 0.6667, 0.1666], ["N", 0.3333, 0.1667, 0.1666], ["N", 0.5, 0.5, 0.1666], ["N", 0.6667, 0.8333, 0.1666], ["N", 0.5, 0.0, 0.1666], ["N", 0.6667, 0.3333, 0.1666], ["N", 0.8333, 0.6667, 0.1666], ["N", 0.8333, 0.1667, 0.1666], ["Ga", 0.0, 0.5, 0.2053], ["Ga", 0.1667, 0.8333, 0.2053], ["Ga", 0.0, 0.0, 0.2053], ["Ga", 0.1667, 0.3333, 0.2053], ["Ga", 0.3333, 0.6667, 0.2053], ["Ga", 0.3333, 0.1667, 0.2053], ["Ga", 0.5, 0.5, 0.2053], ["Ga", 0.6667, 0.8333, 0.2053], ["Ga", 0.5, 0.0, 0.2053], ["Ga", 0.6667, 0.3333, 0.2053], ["Ga", 0.8333, 0.6667, 0.2053], ["Ga", 0.8333, 0.1667, 0.2053], ["N", 0.1667, 0.6667, 0.2179], ["N", 0.3333, 1.0, 0.2179], ["N", 0.1667, 0.1667, 0.2179], ["N", 0.3333, 0.5, 0.2179], ["N", 0.5, 0.8333, 0.2179], ["N", 0.5, 0.3333, 0.2179], ["N", 0.6667, 0.6667, 0.2179], ["N", 0.8333, 1.0, 0.2179], ["N", 0.6667, 0.1667, 0.2179], ["N", 0.8333, 0.5, 0.2179], ["N", 0.0, 0.8333, 0.2179], ["N", 1.0, 0.3333, 0.2179], ["H", 0.3333, 1.0, 0.2381], ["H", 0.1667, 0.1667, 0.2381], ["H", 0.3333, 0.5, 0.2381], ["H", 0.5, 0.8333, 0.2381], ["H", 0.6667, 0.6667, 0.2381], ["H", 0.6667, 0.1667, 0.2381], ["H", 0.8333, 0.5, 0.2381], ["H", 0.0, 0.8333, 0.2381], ["H", 1.0, 0.3333, 0.2381], ["O", 0.0118, 0.5268, 0.5904], ["N", 0.3312, 0.8632, 0.6289], ["O", 0.6015, 0.1105, 0.648], ["O", 0.6047, 0.3042, 0.685], ["O", 0.8512, 0.1881, 0.9634], ["N", 0.7777, 0.3753, 0.772], ["Nb", 0.6313, 0.6336, 0.6161], ["Nb", 0.9712, 0.327, 0.9416], ["N", 0.9877, 0.9931, 0.5948], ["Nb", 0.3167, 0.0195, 0.6425], ["O", 0.5257, 0.1756, 0.7913], ["N", 0.2399, 0.5652, 0.9158], ["Nb", 0.3427, 0.9789, 0.9456], ["O", 0.2318, 0.0952, 0.723], ["N", 0.0257, 0.9851, 0.908], ["N", 0.7046, 0.3452, 0.5895], ["O", 0.687, 0.758, 0.805], ["Nb", 0.1609, 0.1966, 0.901], ["O", 0.6725, 0.4839, 0.633], ["Nb", 0.4166, 0.0979, 0.8775], ["O", 0.3158, 0.5776, 0.8244], ["O", 0.4761, 0.7462, 0.8853], ["O", 0.6076, 0.7645, 0.5907], ["Nb", 0.1039, 0.0874, 0.7459], ["O", 0.8691, 0.3847, 0.9203], ["Nb", 0.9433, 0.8158, 0.8916], ["O", 0.3813, 0.1664, 0.965], ["O", 0.6477, 0.4426, 0.9194], ["O", 0.8997, 0.1956, 0.5898], ["N", 0.2985, 0.2928, 0.9261], ["Nb", 0.6301, 0.1996, 0.7584], ["O", 0.4664, 0.4525, 0.9644], ["O", 0.2653, 0.1268, 0.8815], ["O", 0.7538, 0.8756, 0.751], ["O", 0.0302, 0.9126, 0.7605], ["O", 0.0222, 0.2433, 0.915], ["O", 0.9621, 0.1131, 0.7306], ["N", 0.5884, 0.8433, 0.6401], ["O", 0.16, 0.62, 0.8653], ["O", 0.6977, 0.9843, 0.6969], ["Nb", 0.5856, 0.6641, 0.8881], ["Nb", 0.8314, 0.4831, 0.6091], ["N", 0.5298, 0.5469, 0.8562], ["O", 0.9676, 0.4897, 0.9633], ["O", 0.5125, 0.2232, 0.736], ["Nb", 0.8419, 0.5306, 0.7914], ["O", 0.1812, 0.8809, 0.9661], ["Nb", 0.3247, 0.5066, 0.9412], ["O", 0.1768, 0.5547, 0.6378], ["O", 0.2628, 0.8306, 0.9178], ["O", 0.8214, 0.3741, 0.6411], ["O", 0.5082, 0.4819, 0.5883], ["O", 0.0019, 0.6751, 0.6318], ["Nb", 0.114, 0.1832, 0.8078], ["Nb", 0.3382, 0.4348, 0.8434], ["O", 0.5596, 0.2481, 0.8575], ["O", 0.195, 0.3409, 0.5906], ["Nb", 0.7631, 0.0504, 0.7304], ["Nb", 0.7377, 0.6698, 0.8302], ["O", 0.483, 0.5548, 0.9159], ["Nb", 0.2916, 0.7235, 0.8937], ["O", 0.4512, 0.1476, 0.9167], ["O", 0.8237, 0.6607, 0.7693], ["O", 0.8005, 0.7717, 0.6339], ["N", 0.923, 0.7524, 0.8187], ["O", 0.3348, 0.1948, 0.5901], ["O", 0.1988, 0.2199, 0.7726], ["Nb", 0.821, 0.5108, 0.939], ["O", 0.09, 0.0465, 0.833], ["O", 0.3236, 0.692, 0.5906], ["O", 0.4097, 0.931, 0.8759], ["O", 0.345, 0.042, 0.6791], ["O", 0.9787, 0.9826, 0.9643], ["N", 0.8157, 0.6562, 0.5922], ["O", 0.2253, 0.3426, 0.8725], ["O", 0.9931, 0.5186, 0.8101], ["N", 0.3388, 0.2977, 0.8209], ["O", 0.3725, 0.6469, 0.9654], ["Nb", 0.483, 0.8453, 0.6103], ["O", 0.749, 0.7759, 0.9122], ["O", 0.4362, 0.2224, 0.6355], ["O", 0.6895, 0.4823, 0.8163], ["O", 0.182, 0.2337, 0.6338], ["O", 0.6239, 0.0222, 0.7576], ["Nb", 0.6977, 0.0117, 0.6576], ["N", 0.4766, 0.9705, 0.9628], ["Nb", 0.8352, 0.8268, 0.9478], ["Nb", 0.6343, 0.3052, 0.6495], ["O", 0.3742, 0.3324, 0.6944], ["O", 0.94, 0.0369, 0.7914], ["O", 0.4581, 0.5173, 0.6326], ["O", 0.9226, 0.6693, 0.9151], ["O", 0.1332, 0.9562, 0.6387], ["Nb", 0.1603, 0.6687, 0.6174], ["O", 0.1016, 0.3226, 0.8227], ["O", 0.152, 0.3747, 0.9628], ["O", 0.6656, 0.364, 0.9634], ["O", 0.7809, 0.7601, 0.8652], ["N", 0.8738, 0.0897, 0.6427], ["Nb", 0.8386, 0.8407, 0.7777], ["N", 0.0888, 0.8322, 0.8678], ["O", 0.5557, 0.0001, 0.5891], ["N", 0.8307, 0.6663, 0.9633], ["O", 0.7768, 0.2223, 0.7299], ["N", 0.3341, 0.0513, 0.8353], ["Nb", 0.0009, 0.1541, 0.6137], ["Nb", 0.4815, 0.3222, 0.9398], ["Nb", 0.469, 0.2212, 0.8233], ["O", 0.6898, 0.8267, 0.9648], ["Nb", 0.967, 0.8222, 0.6132], ["O", 0.2119, 0.7817, 0.8185], ["Nb", 0.1625, 0.6055, 0.8284], ["Nb", 0.3389, 0.3343, 0.6121], ["O", 0.1181, 0.8215, 0.5901], ["Nb", 0.1252, 0.892, 0.8342], ["Nb", 0.4137, 0.2066, 0.7023]]}, "definitions": "The barrier for holes is the channel's valence edge less the insulator's, and that for electrons is the insulator's conduction edge less the channel's. By our own rule, the glass's valence edge passes over one filled level for every 20 anions, which in oxides usually puts it 0.2 to 0.7 eV under the highest, and with nitrogen can put it further. Its conduction edge passes over up to as many empty levels that are spread over fewer than ten atoms.", "run_times": ["r²SCAN and HSE06 on the channel's crystal (4 atoms): 11 s on 16 vCPUs (Intel Xeon).", "melt, quench and vibrations of the glass with PET-MAD, 6 runs (101 atoms): 862 to 1,415 s each on 4 vCPUs (AMD EPYC, Intel Xeon).", "r²SCAN relaxation of the glass in the DFT code, 6 runs (101 atoms): 266 to 658 s each on 16 vCPUs (AMD EPYC).", "levels of the glass in the DFT code, once with HSE06 and twice with dielectric-dependent PBE0, 6 runs (101 atoms): 251 to 495 s each on 16 vCPUs (AMD EPYC, Intel Xeon).", "melt and quench of the insulator on the channel with PET-MAD, 10 runs (284 atoms): 994 to 1,661 s each on 16 vCPUs (AMD EPYC, Intel Xeon).", "r²SCAN relaxation of the stack in the DFT code, 10 runs (374 atoms): 409 to 1,223 s each on 16 vCPUs (AMD EPYC, Intel Xeon)."]}